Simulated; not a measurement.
{"formula": "Ti2O(PO4)2", "space_group": "C2/m", "property": "band gap under pressure", "method": {"name": "r²SCAN, from cells of slightly less and more volume with the shape and atoms relaxed, at 0 K", "program": "dft", "known_error": "In our tests of r²SCAN on nine mostly stiff crystals without moments, the gap's dE/d ln V was on average 1.0 eV from the measured one and its dE/dP 7 meV per GPa, though a soft crystal's error per GPa can be many times that."}, "notes": ["The remaining notes are on the crystal's structure and ground state.", "In a wide-gap oxide of Ti, V, Nb, Ta, Mo or W, the gap in r²SCAN is typically 0 to 15% below the measured edge of absorption, by our tests."], "caution": "Some of these results are doubtful; see the notes after them.", "structure": {"cell": {"a": 13.133, "b": 6.316, "c": 9.647, "beta": 131.81}, "sites": [["Ti", "4i", 0.0533, 0, 0.4053], ["Ti", "4i", 0.3163, 0, 0.8604], ["P", "4i", 0.1685, 0, 0.0391], ["P", "4i", 0.4074, 0, 0.6577], ["O", "4i", 0.0249, 0, 0.8448], ["O", "4i", 0.1143, 0, 0.659], ["O", "4i", 0.2616, 0, 0.5887], ["O", "4i", 0.2765, 0, 0.0219], ["O", "4i", 0.4851, 0, 0.8687], ["O", "8j", 0.0665, 0.3049, 0.4051], ["O", "8j", 0.1841, 0.1972, 0.1444]], "relaxed_in": "r²SCAN", "starting_structure": "a guess, made by putting other elements into another crystal's structure, and relaxing or resizing it with learned potentials"}, "values": {"gap_slope_with_pressure_meV_per_GPa": 19.3, "gap_slope_with_log_volume_eV": -1.68, "least_direct_gap_slope_with_log_volume_eV": -0.21, "hydrostatic_bulk_modulus_GPa": 87.1}, "ground_state": {"method": "r²SCAN", "program": "dft", "energy_above_hull_meV_per_atom": 0, "band_gap_eV": 3.04, "magnetic_order": "none"}, "notes_on_the_results": {"notes": ["With 2% less and more volume (steps of 0.02 in ln V), and the shape and atoms relaxed, the pressure changes by +1.80 and −1.69 GPa, which is a bulk modulus of 87.1 GPa. Each 1% of volume changes a by 0.43%, b by 0.02% and c by 0.61%, and the angles too.", "The r²SCAN gap changes by +34 meV when squeezed and by −33 meV when stretched, so dE/d ln V is −1.68 eV and dE/dP is 19.3 meV per GPa.", "The least direct gap changes by +6 meV when squeezed and by −2 meV when stretched, so its dE/d ln V is −0.21 eV and its dE/dP is 2.4 meV per GPa. The two sides differ, so that slope is rough.", "A slope of under 1 eV in the volume is within the method's error, so even its sign is unsure."]}, "run_times": {"this_property": ["r²SCAN relaxation in a fixed cell, 7 runs (26 atoms, 144 k-points): from 20 s (6 steps) to 78 s (7 steps) on 16 vCPUs, summing to 5.2 min.", "r²SCAN single point with band energies, 3 runs (26 atoms, 36 k-points, bands at 44 k-points): 7 to 16 s each on 16 vCPUs, summing to 35 s.", "Together these used 93 vCPU-minutes."]}}